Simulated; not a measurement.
{"formula": "FrGaS2", "space_group": "C2/c", "property": "spin–orbit splittings at the band edges", "method": {"name": "r²SCAN with spin–orbit coupling", "program": "dft", "known_error": "In our tests on 11 semiconductors with no atom heavier than tellurium, r²SCAN's split-off energies were typically 5% under the measured ones (in Carrier and Wei, arXiv:cond-mat/0403409), while its gaps are usually too narrow, and its spin splittings have had only one test against measurement (Sakano et al., arXiv:1205.3005)."}, "notes": ["The bands, and so the gap, were made self-consistent with spin–orbit coupling, with no atom moved.", "The crystal has an inversion, which with time reversal keeps every level twofold, so no band's spins are split.", "Coordinates of k are in the reciprocal axes of the conventional cell.", "The remaining notes are on the crystal's structure and ground state.", "Nearly all the compounds of Fr from which the hull is built are copies of like elements' compounds, so a missing competing phase is likelier than usual.", "The gap in r²SCAN+rVV10 is typically 20 to 30% too narrow, by our tests."], "values": {"r²SCAN_gap_without_the_coupling_eV": 3.63, "r²SCAN_gap_with_the_coupling_eV": 3.63, "valence_top_at": "near k = (0, 0.52, 0)", "conduction_bottom_at": "Γ", "valence_spin_splitting_meV": 0, "valence_spin_splitting_coefficient_α_eV_Å": 0, "conduction_spin_splitting_meV": 0, "conduction_spin_splitting_coefficient_α_eV_Å": 0}, "structure": {"cell": {"a": 7.41, "b": 12.411, "c": 5.924, "beta": 113.16}, "sites": [["Fr", "4e", 0, 0.1454, 0.25], ["Ga", "4e", 0, 0.5026, 0.25], ["S", "8f", 0.1798, 0.4003, 0.0926]], "relaxed_in": "r²SCAN+rVV10", "starting_structure": "a guess, made by putting other elements into another crystal's structure, with its cell estimated from like compounds, by learned potentials and a fit to DFT's volumes"}, "ground_state": {"method": "r²SCAN+rVV10", "program": "dft", "energy_above_hull_meV_per_atom": 0, "magnetic_order": "none"}, "notes_on_the_results": {"notes": ["Without the coupling, neither edge is a threefold level that lies clear of the other bands, so no split-off energy is given."]}, "run_times": {"this_property": ["r²SCAN single point, 2 runs (8 atoms): 12 s (36 k-points) and 34 s (150 k-points) on 4 vCPUs (Intel Xeon).", "r²SCAN single point with band energies, 2 runs (8 atoms, 36 k-points): 19 s (bands at 34 k-points) and 39 s (bands at 98 k-points) on 4 vCPUs (Intel Xeon).", "r²SCAN+SOC single point with band energies (8 atoms, 36 k-points, with a search for the band edges over many further k-points): 3.9 min on 16 vCPUs (Intel Xeon).", "Together these used 69 vCPU-minutes."]}}